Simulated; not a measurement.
{"step": "Si2Cl6* → 2 SiCl3*", "covered_by": "F*, 21 in the cell, or 13.7 a nm²", "face": "NbSi₂(10-12)", "about": "Part of a network of reactions for the thermal atomic layer deposition of NbSi2 on itself. The slab was cut from the crystal at rev-vdW-DF2's lattice (a = 4.810, c = 6.607 Å), and is 7.6 Å thick, with its lowest 52% of atoms held and Si outermost. In rev-vdW-DF2 it had the lowest surface energy, by only 1 to 3%, of 24 endings of 6 low-index faces that aren't polar, each in its smallest cell, at chemical potentials midway between those of the film's equilibria with its two neighbouring solids. In rev-vdW-DF2's tests of this slab with Cl, CO and an adatom, a finer k-mesh than the energies' moved an energy of adsorption by up to 0.006 eV (0.5%), a wider cell (where the site was the same) by 0.01 eV (1.0%), and more held layers by 0.03 eV (2.5%), where the percentages are of those energies' mean size.", "method": "Plane-wave PAW DFT in our DFT code. rev-vdW-DF2 made the structures and vibrations, from starts that learned potentials proposed, and r²SCAN+rVV10, optB88-vdW and RPBE are single points on those structures. optB88-vdW is close kin to rev-vdW-DF2, so their agreement shows little. RPBE has no dispersion, so it binds large fragments too weakly, to the slab and to each other. A star marks what is adsorbed. Energies are electronic, with no zero-point energy unless they say so. PET-MAD ran with D3 dispersion. The slab is Nb27Si60, with its lowest 45 atoms held, in a cell of 1.53 nm² by 27.5 Å, with a dipole correction. Its k-mesh is 2×2 shifted for structures and 3×3 shifted for energies, which are extrapolated from a Gaussian smearing of 0.2 eV. Each energy had a search for lower electronic states. rev-vdW-DF2's also tested for a magnet, and the other methods have spin only where it found one. In a bond or a structure the slab's atoms are marked (s) and the layer's (l), and z is from the slab's highest atom under the layer alone. Atoms count as bonded within 1.22 times the sum of their covalent radii plus 0.1 Å, and hollows of different stacking aren't told apart. Wavenumbers are with the slab held still, so by the reduced mass the stretch of a bond to one of its atoms is too low, by up to about half where that atom is much the lighter. The layer is held still too, so the stretch of a heavy atom's bond to one of its light atoms can be several times too low. The layer's copies are spectators, and whatever the equation names is added to them. Every structure has that same count, which stay whole on the slab but are arranged anew, and its energy is taken against the layer alone, as its own search arranged it, which needn't be the lowest way. What is added can squeeze the spectators into the rest of a small cell, which can cost more than on a wide face at this coverage. Only a metal atom that is added, bare or in a complex, may bond to spectators, and not if one of its ligands is their like. Any other bond to one counts as another species, and so as another step. Whether such a layer would form, or last at a process's temperature, isn't tested here. Each reactant and product is at its lowest found, in a cell of its own with the whole layer. But Si2Cl6* was sought by landing the free molecule, so a lower form may lie behind a barrier. A path may pass through such a form, and the values still count from the given one.", "the_layer_alone_in_rev-vdW-DF2": {"copies_by_their_bonds": {"F to 1 Nb and 1 Si": 10, "F to 1 Si": 10, "F to 2 Nb": 1}, "it_rebuilds_the_face": "It moves atoms of the slab by up to about 1.6 Å."}, "search": "The learned potential PET-MAD began 36 scans and 80 guesses with the bonds half made, and refined the lowest. DFT tried 1 of its lowest paths, and a lower one may exist. Moves between sites, of the spectators too, are taken to be faster than the step.", "known_errors": ["Against 15 barriers of small molecules on Ru, Rh, Ir and NiAl, derived from measurements (three are those of functionals that match molecular beams, one of them RPBE), the mean absolute error was 0.41 eV (46% of the mean size) in rev-vdW-DF2, 0.50 (55%) in r²SCAN+rVV10, 0.35 (39%) in optB88-vdW and 0.16 (18%) in RPBE. On average rev-vdW-DF2 put the 7 from the gas 0.56 eV (77%) too low, the 5 splittings on the surface 0.29 eV (31%) too low and the 3 recombinations 0.28 eV (22%) too high. In rev-vdW-DF2, 29 differences between them of over 0.2 eV (0.87 on average) were 58% off, and 86% had the right sign. So rev-vdW-DF2 missed our pass mark (0.2 eV and 25%, with differences under 50% off and 85% right in sign). RPBE met it. Trends between faces are barely tested. No measured case had a halogen, a precursor or a large ligand, or was on Mo or a silicide.", "That check is of clean faces. Among spectators only two values were checked, water's binding among O on Ru and CO's barrier to burning among O on Rh (with 0.44 of a layer, against the measured 0.5), and the mean absolute error was 0.18 eV (20% of the mean size) in rev-vdW-DF2, 0.33 (37%) in r²SCAN+rVV10, 0.18 (21%) in optB88-vdW and 0.27 (30%) in RPBE. These are too few for a pass.", "A lower arrangement may exist. A fragment that is no step's reactant has seldom had such a start.", "Of 161 random states and tops on covered faces, a search twice as long from another seed found one lower by over 0.1 eV for 29 (18%), by 1.12 eV at most, and only a higher one for 25. It found one for 1 of the 2 that had none.", "In 14 random cases with no spin in the narrower cells, VASP's r²SCAN+rVV10 gave the saddles' heights over their two ends within 0.008 eV of this program's on average (1.0% of their mean size), and 0.04 eV at worst."], "outcome": "On the lowest proposed path DFT found no saddle, and its products relaxed straight back to the reactants. The path may rise further, so the barrier is a lower bound for it. The top is no stationary point: DFT relaxed it with its reacting coordinates held where PET-MAD's path was highest, and with springs on any other bond within the adsorbate that was about to part.", "top_above_the_reactants_eV": {"covered": {"rev-vdW-DF2": 3.33, "r²SCAN+rVV10": 3.52, "optB88-vdW": 3.28, "RPBE": 3.54, "range": "0.26 eV, 8% of their mean size (0.24 eV without RPBE)"}}, "top_above_the_free_molecule_eV": {"covered": {"rev-vdW-DF2": 2.8, "r²SCAN+rVV10": 2.93, "optB88-vdW": 2.51, "RPBE": 3.86, "range": "1.35 eV, 45% of their mean size (0.42 eV without RPBE)", "signs": "agree"}}, "rates": {"about": "By transition-state theory, at kT/h over the highest in free energy of the top and the two sides, with no tunnelling, diffusion or count of equivalent paths. Where two fragments meet, a constant is per site, and is to be multiplied by both coverages. The adsorbate's atoms vibrate harmonically on a rigid slab, with imaginary modes and those under 50 cm⁻¹ raised to that, which understates the entropy of what is loosely bound. They leave out the layer's own vibrations and the entropy of its arrangements. The products apart have no energy here, so no rise to them is counted.", "°C": [200, 300, 400], "forward": {"rev-vdW-DF2_zero_point_change_to_the_top_eV": -0.06, "rev-vdW-DF2_prefactor_over_the_top_at_300_°C_per_s": "3.2e+13", "log10_rate_constant_per_s": {"rev-vdW-DF2": [-21.4, -15.2, -10.9], "r²SCAN+rVV10": [-23.4, -16.9, -12.4], "optB88-vdW": [-20.9, -14.8, -10.6], "RPBE": [-23.6, -17.1, -12.5], "range": [2.7, 2.3, 1.9], "range_without_RPBE": [2.5, 2.1, 1.8]}}, "from_the_gas": {"about": "Of an ideal gas that is trapped at every collision, and then either leaves or takes this step, on 15 sites a nm². It assumes a free way to where the path begins, which may be a ready hole in the layer, so the real chance may be orders of magnitude lower.", "collisions_per_site_and_s_at_10_Pa": [4900.0, 4500.0, 4100.0], "log10_chance_per_collision_if_the_way_in_is_free": {"rev-vdW-DF2": [-33.5, -28.1, -24.3], "r²SCAN+rVV10": [-34.8, -29.2, -25.2], "optB88-vdW": [-30.4, -25.5, -22.1], "RPBE": [-44.8, -37.4, -32.2], "range": [14.4, 11.9, 10.1], "range_without_RPBE": [4.4, 3.7, 3.1]}}}, "in_rev-vdW-DF2": {"apart": {"Si2Cl6*": "it lies clear of the slab"}, "along_the_path": {"before": {"eV_against_the_top_on_the_structures_mesh": -2.48, "parting_Si2–Si5_Å": 2.35, "bonded": "it lies clear of the slab"}, "top": {"eV_against_the_top_on_the_structures_mesh": 0.0, "parting_Si2–Si5_Å": 4.24, "bonded": "Cl to 1 Nb and 1 Si"}}, "at_the_top": {"bonds_to_the_slab_Å": {"Cl6–Si(s)": [2.27], "Cl6–Nb(s)": [2.65]}, "own_bonds_Å": {"Cl1–Si2": 2.04, "Si2–Cl3": 2.04, "Si2–Cl4": 2.05, "Si5–Cl6": 2.6, "Si5–Cl7": 2.11, "Si5–Cl8": 2.1}, "bader_charge_e": -0.42, "bader_charges_e": {"Cl1": -0.67, "Si2": 2.2, "Cl3": -0.67, "Cl4": -0.69, "Si5": 1.46, "Cl6": -0.65, "Cl7": -0.7, "Cl8": -0.7}, "work_function_eV": {"the_layer_alone": 6.45, "with_it": 5.9}, "moment_of_the_cell_μB": 0.78, "wavenumbers_cm-1": "33i 9i 11 13 18 20 35 42 45 59 77 131 156 159 163 182 205 211 245 399 448 473 570 579", "to_the_nearest_spectators_Å": ["Cl6–F(l) 2.68", "Cl6–F(l) 2.89", "Cl6–F(l) 2.89"], "structure_Å": "Cl1 0.00 0.00 3.19; Si2 1.52 0.91 4.21; Cl3 1.32 2.94 4.29; Cl4 1.71 0.12 6.09; Si5 5.48 -0.30 3.26; Cl6 5.22 0.75 0.90; Cl7 5.32 -2.32 2.66; Cl8 7.56 -0.01 3.33; Nb(s) 5.24 -0.11 -1.60; Si(s) 5.34 2.84 0.01; F(l) 6.56 -1.34 -0.09; F(l) 5.08 3.59 1.40; F(l) 2.73 1.84 -0.07"}}, "notes": ["The clean face's top is no saddle.", "In RPBE the reactant lies above the free molecule at this structure, so barriers and rates from that state mean little there."], "notes_on_the_results": {"doubts": ["Si2Cl6*, with the layer, moves an atom of the slab by about 1.58 Å, so it doesn't simply lie on the face as that was cut.", "The top, with the layer, moves an atom of the slab by about 1.72 Å, so it doesn't simply lie on the face as that was cut."]}, "run_times": ["a search for a fragment's layers with the learned potential PET-MAD (123 atoms): 4,929 s on 16 vCPUs (AMD EPYC).", "anneals by molecular dynamics, and relaxations with a learned potential, and not DFT (108 atoms): 101 s on one shared H100.", "relaxations with a learned potential, and not DFT (108 atoms): 3 s on one shared H100.", "rev-vdW-DF2 relaxation of a slab in our DFT code, 5 runs (108 atoms): 98 to 185 s each on 16 vCPUs (AMD EPYC, Intel Xeon).", "rev-vdW-DF2 single point on a slab in our DFT code, with a search for lower electronic states, 4 runs (108 to 116 atoms): 28 to 555 s each on 16 vCPUs (AMD EPYC).", "a search for a fragment's poses with the learned potential PET-MAD (95 atoms): 624 s on 16 vCPUs (AMD EPYC).", "a search for a step's saddles with the learned potential PET-MAD, 2 runs (95 to 116 atoms): 1,660 to 5,091 s each on 16 vCPUs (AMD EPYC).", "a search for a fragment's poses among spectators with the learned potential PET-MAD (116 atoms): 949 s on 16 vCPUs (AMD EPYC).", "rev-vdW-DF2 search for a saddle and its ends in our DFT code, with the learned potential PET-MAD choosing the steps, 2 runs (116 atoms): 1,517 to 1,891 s each on 16 vCPUs (AMD EPYC).", "r²SCAN+rVV10 single point on a slab in our DFT code, with a search for lower electronic states (108 atoms): 440 s on 16 vCPUs (Intel Xeon).", "optB88-vdW single point on a slab in our DFT code, with a search for lower electronic states (108 atoms): 56 s on 16 vCPUs (AMD EPYC).", "RPBE single point on a slab in our DFT code, with a search for lower electronic states (108 atoms): 37 s on 16 vCPUs (AMD EPYC).", "r²SCAN+rVV10 single point on a slab in our DFT code, with a search for lower electronic states, 2 runs (116 atoms): 427 to 666 s each on 32 vCPUs (Intel Xeon).", "optB88-vdW single point on a slab in our DFT code, with a search for lower electronic states, 2 runs (116 atoms): 161 to 173 s each on 32 vCPUs (AMD EPYC).", "RPBE single point on a slab in our DFT code, with a search for lower electronic states, 2 runs (116 atoms): 97 to 142 s each on 32 vCPUs (AMD EPYC).", "rev-vdW-DF2 force constants of an adsorbate by finite differences in our DFT code, 4 runs (116 atoms): 599 to 1,596 s each on 16 vCPUs (AMD EPYC, Intel Xeon).", "rev-vdW-DF2 single point on a slab in our DFT code, with a search for lower electronic states (116 atoms): 593 s on 32 vCPUs (Intel Xeon)."]}